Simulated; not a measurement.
{"formula": "Sc2Ti3Si4", "space_group": "P2_1/c", "property": "electric field gradients and quadrupole couplings", "method": {"name": "r²SCAN", "program": "dft", "known_error": "In our tests on 74 crystals, 83 quadrupole couplings of various elements lay typically 10% from the measured ones, and within 25% four times in five, though small ones can be far off."}, "notes": ["The gradients are for atoms at rest. Vzz is the tensor's principal value of largest size. A coupling is the size of eQVzz/h, for the isotope's tabulated quadrupole moment Q (Stone, IAEA, INDC(NDS)-0833, 2021). A site's number counts its element's sites in the structure's order."], "caution": "Some of these results are doubtful; see the notes after them.", "structure": {"cell": {"a": 6.86, "b": 6.848, "c": 6.65, "beta": 108.85}, "sites": [["Sc", "4e", 0.3095, 0.1704, 0.4326], ["Ti", "2a", 0, 0, 0], ["Ti", "4e", 0.2461, 0.6802, 0.2521], ["Si", "4e", 0.0098, 0.1252, 0.6311], ["Si", "4e", 0.4194, 0.5336, 0.6358]], "relaxed_in": "r²SCAN", "starting_structure": "a calculated one from the Alexandria database"}, "values": {"sites": {"Sc": {"Vzz_1e21_V_per_m2": 1.36, "asymmetry": 0.88, "Vzz_axis": "at 78° to its shortest bond (to Si)", "isotope": "45Sc", "quadrupole_coupling_size_MHz": 7.26, "highest_NQR_line_MHz": 1.42}, "Ti1": {"Vzz_1e21_V_per_m2": 2.79, "asymmetry": 0.22, "isotope": "49Ti", "quadrupole_coupling_size_MHz": 16.6, "highest_NQR_line_MHz": 3.55}, "Ti2": {"Vzz_1e21_V_per_m2": 1.55, "asymmetry": 0.81, "isotope": "49Ti", "quadrupole_coupling_size_MHz": 9.25, "highest_NQR_line_MHz": 1.84}, "Si1": {"Vzz_1e21_V_per_m2": 2.32, "asymmetry": 0.68}, "Si2": {"Vzz_1e21_V_per_m2": -2.51, "asymmetry": 0.57}}}, "ground_state": {"method": "r²SCAN", "program": "dft", "energy_above_hull_meV_per_atom": 0, "magnetic_order": "none"}, "notes_on_the_results": {"notes": ["At Ti1, Ti2, Si1 and Si2, a coarser mesh of k-points may change the gradient by up to a quarter, or by 0.04 × 10²¹ V/m² where it is small.", "Where the asymmetry is near 1, Vzz's sign and axis say little."]}, "run_times": {"this_property": ["r²SCAN single point with electric field gradients, 2 runs (18 atoms): 15 s (336 k-points) and 25 s (640 k-points) on 16 vCPUs (AMD EPYC)."]}}